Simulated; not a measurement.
{"formula": "Cs2KCeCl6", "space_group": "Fm-3m", "property": "effective masses", "method": {"name": "r²SCAN+U without spin–orbit coupling or phonons, as the bare bands' conductivity masses, averaged over each edge's carriers at 300 K", "program": "The DFT code and BoltzTraP2 26.3.1"}, "notes": ["The distance to the next band is the least at one k-point, among the states within 0.1 eV of the edge.", "A density-of-states mass is that of one band with both spins which would hold as many carriers.", "The moments are held in their order, which a real crystal may have lost at 300 K. Another order, even of nearly the same energy, can halve or double a heavy mass.", "Values are capped at 50 mₑ. A heavier mass is only rough, and the interpolation's noise can make it far too light.", "These masses can depend strongly on the U, and with the same U two codes differed by a quarter in one of our tests. Real carriers in such a crystal may hop as small polarons, which are left out.", "The remaining notes are on the crystal's structure and ground state.", "In our tests on UO₂, CeO₂ and CeF₃, the gap in r²SCAN+U was about 1 to 3 eV too narrow (against the measured gaps in Chen and Kaltsoyannis, J. Phys. Chem. C 126, 11426, 2022; Lukens et al., Chemical Science, 2023; and Itoh et al., Journal of Luminescence, 2009).", "r²SCAN+U can choose the wrong magnetic order, or give one to a crystal that really has none."], "caution": "Some of these results are doubtful; see the notes after them.", "values": {"electron_mass_mₑ": "over 50", "electron_density_of_states_mass_mₑ": 25, "effective_density_of_conduction_states_at_300_K_per_cm3": 3.1e+21, "conduction_bottom_at": "L", "distance_to_the_next_conduction_band_of_its_spin_eV": 0.0, "distance_to_the_conduction_bottom_of_the_other_spin_eV": 0.83, "hole_mass_mₑ": "over 50", "hole_density_of_states_mass_mₑ": 22, "effective_density_of_valence_states_at_300_K_per_cm3": 2.6e+21, "valence_top_at": "W", "distance_to_the_next_valence_band_of_its_spin_eV": 2.41, "distance_to_the_valence_top_of_the_other_spin_eV": 2.42}, "structure": {"cell": {"a": 11.426}, "sites": [["Cs", "8c", 0.25, 0.25, 0.25], ["K", "4a", 0, 0, 0], ["Ce", "4b", 0.5, 0.5, 0.5], ["Cl", "24e", 0.26, 0, 0]], "relaxed_in": "r²SCAN+U (U = 1 eV on Ce)", "starting_structure": "a calculated one from the Materials Project"}, "ground_state": {"method": "r²SCAN+U", "program": "dft", "energy_above_hull_meV_per_atom": 21, "magnetic_order": "ferromagnetic", "kind_of_order_is_decided_in_this_method": false}, "notes_on_the_results": {"notes": ["Electrons, whose edge lies at L: 190 mₑ in all directions. Their density-of-states mass, that of one band with both spins which would hold as many carriers as all their valleys do, is 24.7 mₑ. At the edge's own wavevector, the next band of its spin lies 0.03 eV higher. Among the states within 0.1 eV of the edge, that vertical distance falls to zero. The other spin's edge lies about 0.83 eV higher.", "The valence band comes within 0.02 eV of its top at L too.", "Holes, whose edge lies at W: 80000 mₑ in all directions. Their band comes within 0.02 eV of that edge at L, where the gap counts as direct. Their density-of-states mass, that of one band with both spins which would hold as many carriers as all their valleys do, is 22.2 mₑ. At the edge's own wavevector, the next band of its spin lies 2.56 eV lower. Among the states within 0.1 eV of the edge, that vertical distance falls to about 2.41 eV. The other spin's edge lies about 2.42 eV lower.", "HSE06 puts the conduction bottom at Γ, so the electrons' masses may differ from these.", "HSE06 puts the valence top at Γ, so the holes' masses may differ from these.", "The gap of these bands, 2.17 eV, is well under HSE06's, 4.74, so their edges may be other states than the real ones, or have other shapes.", "The conduction band may be cerium's 4f, which r²SCAN misplaces.", "A check of the slopes at some points suggests that the interpolation makes the electrons about 9% too heavy.", "A check of the slopes at some points suggests that the interpolation makes the holes about 7% too light.", "The remaining notes are on the crystal's structure and ground state.", "The magnetic order is undecided, since the lowest states are too close to rank with confidence. The spins lie 8.1 Å or more apart and hardly couple, so they would be paramagnetic at all but the lowest temperatures."], "on_the_method": {"known_error": "We have no test on magnets or on bands as narrow as its electrons' and holes', whose masses depend strongly on the functional and the U, and whose real carriers often hop as small polarons."}}, "run_times": {"this_property": ["r²SCAN+U single point with band energies (10 atoms, 128 k-points, bands at 10 k-points, spin-polarised): 30 s on 4 vCPUs (Intel Xeon).", "r²SCAN+U single point with band energies, 3 runs (10 atoms, 128 k-points, spin-polarised): from 20 s (bands at 28 k-points) to 95 s (bands at 320 k-points) on 16 vCPUs (Intel Xeon), summing to 3.3 min.", "BoltzTraP2, band interpolation and Boltzmann transport (10 atoms, 4 bands, 10 irreducible k-points): 3 s on 4 vCPUs (AMD EPYC).", "Together these used 55 vCPU-minutes."]}}